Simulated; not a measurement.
{"material": "amorphous SiO₂/largely crystalline HfO₂ with an oxide layer of 50% Ba and 50% Te", "family": "dipole layers between amorphous silica and largely crystalline hafnia", "design": {"dopant": "Te", "codopant": "Ba", "share": 50}, "added_cations_1e14_per_cm2": {"Ba": 3.63, "Te": 3.63}, "method": "Learned potentials made this structure. NEP89 quenched the two films, and PET-MAD relaxed them, and then, with every mass set to 25 u, melted the middle of the stack at 5000 K, held it at 3200 K for 4.5 ps, cooled it to 1400 K in 9 ps and then to 100 K, and relaxed it. r²SCAN at 500 eV (PAW, Γ point, dipole correction) then relaxed it for up to 12 steps, towards 0.12 eV/Å. Atoms tagged 0 stayed where the potentials put them, and those tagged 2 moved as one body. The undoped stacks' and crystalline oxides' values were calculated beforehand in the DFT code, with the same PAW files. A threshold shift is the vacuum step of a blank, which is the same stack with a layer of HfO₂, less this stack's.", "check_against_measurements": "This method missed its check: for six elements, differences between mean shifts were 0.32 V off, where 0.25 was allowed and predicting no change gives 0.44. That supports a large change's direction, and not its size. The other quantities are unchecked. No measured shift was compared for Ba. No measured shift was compared for Te.", "limits": "There is no silicon channel, gate metal or fixed charge, and the layer was put at the interface by hand. The potentials have no explicit long-range electrostatics. PET-MAD's energies favour large dipoles more than r²SCAN's do, so it probably exaggerates differences between layers. The slab's free faces can set its gap. The melt's height is fixed by an assumed volume for each oxide, which the added thickness mostly repeats.", "note": "This is one small glass. Its step scatters from glass to glass by 0.6 to 1.2 V, depending on the layer, so only the mean of many is a prediction. A state's shares are as the DFT code divides it among the atoms, and another division would give other shares.", "zero_of_the_shifts": "The blank only adds HfO₂ to HfO₂, which should shift nothing, yet its vacuum step lies 0.26 ± 0.05 V from that of the stack with no layer, for an unknown cause. So the zero of these shifts is unsure by about that much, and those from the blank were mostly more negative than the measured ones.", "threshold_shift_of_all_cells_V": {"mean": -1.042, "standard_error": 0.08, "cells": 127, "mean_from_the_stack_with_no_layer": -0.766}, "r2SCAN": {"vacuum_step_hafnia_less_silica_eV": -1.513, "slab_gap_eV": 2.482, "highest_filled_state_shares": {"O": 0.94, "Si": 0.05, "Hf": 0.0, "Ba": 0.01, "Te": 0.0}, "lowest_empty_state_shares": {"O": 0.47, "Si": 0.01, "Hf": 0.05, "Ba": 0.02, "Te": 0.45}, "threshold_shift_V": 0.545, "largest_force_left_eV_per_angstrom": 0.098, "dopants": {"Ba": {"effective_coordination_number": 5.87, "oxygen_bond_angstrom": 2.724, "share_of_its_oxygens_on_Si": 0.57, "share_of_its_oxygens_on_Hf": 0.33}, "Te": {"effective_coordination_number": 2.95, "oxygen_bond_angstrom": 1.889, "share_of_its_oxygens_on_Si": 0.33, "share_of_its_oxygens_on_Hf": 0.5}}, "Si_O_Si_bridges": 44, "oxygens_on_one_Si": 9, "O_O_bonds": 0}, "structure_from_the_learned_potentials": {"cell_angstrom": [10.5, 10.5, 30.0], "elements": "O O O Si O O Si O O Si Si Si O O Si Si O Si O Si O Si Si Si O O Si O Si O O O Si Si O O Si O O Si O O Si O O O O O O O O O O Si O Si Si O O Si O O O O O O O O Si O O O O Hf Hf O O O O O O O O Hf Hf O O Hf O O O Hf O O O O Hf Hf O O O O Hf O Hf O O O Hf O Hf Hf O O O O O Hf Hf Hf O O O Hf Hf O O Hf O Hf O O O Hf O Hf O O O O Hf O Hf O Ba O O O O O O O O O O Te Ba Ba O Te Te Te Ba O", "tags": "01101111001111000100001000001101110101111011110100001100111001111000101021211221222121121211111111222211122221221211122112212211122222112112221111111111111111111111", "positions_angstrom": [[9.99, 1.163, 5.429], [8.584, 1.67, 9.601], [9.008, 2.61, 13.8], [6.334, 0.602, 7.219], [10.39, 8.436, 9.357], [3.714, 2.478, 13.602], [9.533, 6.073, 13.251], [7.383, 9.381, 12.9], [8.33, 4.993, 7.922], [7.31, 4.896, 9.186], [10.198, 1.805, 9.358], [5.608, 7.469, 9.766], [6.012, 8.589, 10.875], [0.058, 3.036, 10.385], [10.016, 8.405, 7.81], [2.273, 7.023, 7.039], [2.165, 5.665, 6.141], [6.094, 9.855, 11.968], [5.89, 4.426, 8.505], [10.462, 2.546, 6.218], [2.137, 4.033, 8.21], [7.879, 7.685, 5.996], [3.668, 5.725, 11.639], [8.198, 4.75, 6.305], [9.816, 9.944, 7.309], [5.176, 10.099, 6.667], [4.969, 8.501, 6.889], [7.59, 0.715, 6.201], [4.81, 3.736, 13.695], [6.898, 6.461, 9.602], [8.616, 7.689, 7.433], [4.72, 4.579, 12.294], [9.921, 4.51, 10.571], [9.017, 9.301, 12.343], [2.608, 6.528, 8.564], [8.272, 4.398, 10.386], [9.007, 10.452, 5.984], [10.104, 5.165, 12.046], [2.532, 4.981, 10.751], [7.647, 0.423, 10.012], [8.535, 9.818, 10.791], [3.49, 7.952, 6.445], [9.938, 1.31, 14.25], [0.093, 9.119, 11.825], [6.428, 0.696, 11.087], [4.408, 4.515, 15.037], [8.546, 9.016, 5.232], [8.204, 5.186, 13.846], [6.987, 0.029, 8.584], [0.841, 7.789, 7.088], [8.214, 6.169, 5.462], [1.482, 3.083, 5.858], [5.602, 9.11, 17.275], [7.866, 3.625, 14.296], [6.249, 7.796, 6.151], [5.566, 3.624, 7.106], [1.893, 5.247, 9.277], [9.475, 10.465, 13.512], [0.47, 0.493, 9.832], [2.477, 4.132, 6.626], [10.492, 2.224, 7.801], [3.377, 6.701, 12.845], [7.794, 3.641, 15.975], [2.286, 9.174, 10.539], [4.597, 6.492, 10.551], [5.664, 2.043, 7.419], [4.088, 3.887, 6.478], [4.992, 8.235, 8.478], [0.756, 9.434, 10.333], [6.736, 4.058, 6.058], [0.281, 5.431, 9.535], [9.41, 3.754, 5.875], [3.503, 0.423, 22.754], [8.793, 0.507, 20.567], [2.091, 5.679, 23.239], [2.28, 3.942, 19.1], [2.294, 9.102, 21.074], [8.712, 2.181, 24.718], [8.714, 9.177, 24.72], [4.805, 5.747, 21.075], [0.976, 0.43, 22.954], [6.227, 3.931, 22.954], [0.654, 9.18, 24.766], [9.158, 0.034, 17.242], [10.007, 0.429, 24.346], [10.052, 5.643, 20.861], [4.897, 9.763, 12.982], [2.092, 9.179, 23.239], [10.295, 3.884, 19.017], [8.712, 5.681, 24.721], [7.136, 0.672, 16.093], [8.958, 3.87, 20.645], [7.698, 2.205, 21.029], [7.543, 9.267, 21.097], [7.548, 5.56, 21.103], [7.768, 10.417, 18.824], [3.636, 7.42, 20.649], [6.178, 5.717, 19.576], [8.755, 7.424, 22.761], [3.462, 9.177, 24.712], [8.755, 0.425, 22.763], [0.653, 2.18, 24.767], [1.009, 9.037, 19.256], [4.81, 9.074, 20.889], [0.926, 5.636, 19.321], [6.228, 0.432, 22.953], [3.502, 3.927, 22.756], [0.974, 3.929, 22.951], [4.755, 7.429, 24.341], [2.266, 5.677, 21.02], [7.343, 9.18, 23.246], [2.09, 2.18, 23.238], [4.958, 7.296, 19.071], [5.901, 2.18, 24.767], [5.042, 4.016, 19.239], [7.742, 4.265, 18.827], [10.308, 2.229, 21.037], [4.755, 0.428, 24.339], [10.007, 3.929, 24.345], [1.039, 2.24, 19.499], [2.688, 2.192, 21.006], [0.977, 7.429, 22.953], [6.228, 7.431, 22.956], [3.611, 4.092, 20.623], [4.755, 3.929, 24.34], [5.902, 5.679, 24.768], [10.055, 9.291, 20.619], [6.18, 9.162, 19.355], [9.86, 1.24, 15.851], [7.342, 2.181, 23.246], [3.46, 2.178, 24.709], [3.462, 5.681, 24.71], [0.655, 5.678, 24.765], [10.007, 7.429, 24.345], [1.067, 5.821, 17.135], [8.931, 7.46, 20.618], [3.504, 7.425, 22.754], [5.043, 0.519, 19.353], [1.99, 7.912, 15.545], [8.752, 3.928, 22.763], [7.342, 5.68, 23.248], [5.902, 9.182, 24.767], [3.567, 0.253, 20.618], [2.291, 7.418, 19.059], [5.26, 2.171, 17.38], [0.125, 6.105, 14.445], [6.405, 5.743, 17.203], [1.049, 1.592, 13.9], [7.471, 7.407, 19.261], [8.934, 7.534, 12.86], [2.065, 0.391, 19.219], [9.985, 1.035, 18.842], [2.825, 1.978, 16.257], [6.383, 3.242, 13.779], [8.3, 8.806, 16.327], [8.144, 5.112, 17.178], [2.472, 9.162, 13.052], [6.157, 6.942, 13.028], [10.241, 7.306, 19.044], [6.619, 9.415, 15.716], [0.357, 7.266, 16.085], [2.228, 2.9, 14.797], [3.789, 6.475, 16.777], [0.264, 9.364, 17.425]]}, "structure_after_r2SCAN": {"cell_angstrom": [10.5, 10.5, 30.0], "elements": "O O O Si O O Si O O Si Si Si O O Si Si O Si O Si O Si Si Si O O Si O Si O O O Si Si O O Si O O Si O O Si O O O O O O O O O O Si O Si Si O O Si O O O O O O O O Si O O O O Hf Hf O O O O O O O O Hf Hf O O Hf O O O Hf O O O O Hf Hf O O O O Hf O Hf O O O Hf O Hf Hf O O O O O Hf Hf Hf O O O Hf Hf O O Hf O Hf O O O Hf O Hf O O O O Hf O Hf O Ba O O O O O O O O O O Te Ba Ba O Te Te Te Ba O", "tags": "01101111001111000100001000001101110101111011110100001100111001111000101021211221222121121211111111222211122221221211122112212211122222112112221111111111111111111111", "positions_angstrom": [[9.99, 1.163, 5.429], [8.606, 1.648, 9.61], [8.889, 2.585, 13.533], [6.334, 0.602, 7.219], [10.372, 8.411, 9.357], [3.573, 2.424, 13.387], [9.458, 6.034, 13.09], [7.335, 9.343, 12.858], [8.33, 4.993, 7.922], [7.31, 4.896, 9.186], [10.214, 1.778, 9.345], [5.578, 7.473, 9.774], [5.915, 8.609, 10.889], [0.086, 3.014, 10.358], [10.016, 8.405, 7.81], [2.273, 7.023, 7.039], [2.165, 5.665, 6.141], [6.058, 9.887, 11.949], [5.89, 4.426, 8.505], [10.462, 2.546, 6.218], [2.137, 4.033, 8.21], [7.879, 7.685, 5.996], [3.593, 5.78, 11.624], [8.198, 4.75, 6.305], [9.816, 9.944, 7.309], [5.176, 10.099, 6.667], [4.969, 8.501, 6.889], [7.59, 0.715, 6.201], [4.696, 3.648, 13.528], [6.873, 6.451, 9.653], [8.616, 7.689, 7.433], [4.614, 4.588, 12.205], [9.916, 4.476, 10.485], [8.975, 9.25, 12.284], [2.608, 6.528, 8.564], [8.267, 4.353, 10.36], [9.007, 10.452, 5.984], [10.128, 5.149, 11.939], [2.428, 5.054, 10.762], [7.646, 0.418, 10.003], [8.493, 9.762, 10.746], [3.49, 7.952, 6.445], [9.828, 1.33, 14.074], [0.071, 9.113, 11.805], [6.44, 0.718, 11.077], [4.274, 4.348, 14.911], [8.546, 9.016, 5.232], [8.101, 5.143, 13.607], [6.987, 0.029, 8.584], [0.841, 7.789, 7.088], [8.214, 6.169, 5.462], [1.482, 3.083, 5.858], [5.28, 9.35, 16.954], [7.75, 3.582, 14.066], [6.249, 7.796, 6.151], [5.566, 3.624, 7.106], [1.859, 5.257, 9.252], [9.398, 10.412, 13.468], [0.484, 0.464, 9.814], [2.477, 4.132, 6.626], [10.492, 2.224, 7.801], [3.372, 6.746, 12.864], [7.648, 3.655, 15.732], [2.276, 9.131, 10.522], [4.536, 6.517, 10.535], [5.664, 2.043, 7.419], [4.088, 3.887, 6.478], [4.992, 8.235, 8.478], [0.75, 9.404, 10.317], [6.736, 4.058, 6.058], [0.235, 5.404, 9.426], [9.41, 3.754, 5.875], [3.162, 0.526, 22.399], [8.453, 0.612, 20.221], [1.75, 5.782, 22.884], [1.941, 4.046, 18.761], [1.957, 9.203, 20.732], [8.371, 2.284, 24.363], [8.373, 9.28, 24.365], [4.487, 5.85, 20.712], [0.635, 0.533, 22.598], [5.886, 4.034, 22.599], [0.313, 9.284, 24.41], [8.851, 0.115, 16.916], [9.667, 0.532, 23.991], [9.715, 5.738, 20.529], [4.89, 9.917, 13.004], [1.751, 9.282, 22.884], [9.947, 3.983, 18.663], [8.372, 5.784, 24.366], [6.964, 0.699, 15.689], [8.62, 3.976, 20.298], [7.354, 2.315, 20.678], [7.198, 9.379, 20.743], [7.206, 5.672, 20.747], [7.422, 10.555, 18.48], [3.312, 7.52, 20.286], [5.847, 5.828, 19.21], [8.414, 7.527, 22.406], [3.121, 9.28, 24.357], [8.415, 0.528, 22.408], [0.312, 2.284, 24.412], [0.676, 9.139, 18.941], [4.466, 9.168, 20.522], [0.601, 5.736, 19.006], [5.887, 0.535, 22.598], [3.161, 4.03, 22.401], [0.633, 4.032, 22.596], [4.414, 7.532, 23.986], [1.948, 5.773, 20.677], [7.002, 9.284, 22.891], [1.749, 2.284, 22.883], [4.624, 7.39, 18.682], [5.56, 2.283, 24.412], [4.693, 4.154, 18.833], [7.407, 4.384, 18.475], [9.977, 2.341, 20.688], [4.414, 0.532, 23.984], [9.667, 4.032, 23.99], [0.702, 2.338, 19.149], [2.35, 2.3, 20.655], [0.636, 7.532, 22.598], [5.888, 7.534, 22.6], [3.288, 4.191, 20.255], [4.414, 4.032, 23.985], [5.561, 5.782, 24.413], [9.707, 9.393, 20.288], [5.842, 9.281, 19.006], [9.717, 1.393, 15.672], [7.001, 2.284, 22.89], [3.119, 2.281, 24.354], [3.121, 5.784, 24.355], [0.314, 5.782, 24.41], [9.666, 7.532, 23.99], [0.787, 5.936, 16.872], [8.585, 7.564, 20.27], [3.163, 7.528, 22.399], [4.726, 0.659, 19.06], [1.743, 8.012, 15.305], [8.412, 4.031, 22.408], [7.002, 5.783, 22.892], [5.561, 9.285, 24.412], [3.226, 0.363, 20.272], [1.95, 7.527, 18.735], [5.099, 2.22, 17.065], [0.001, 6.06, 14.313], [6.213, 5.895, 16.738], [0.929, 1.583, 13.691], [7.132, 7.524, 18.914], [8.871, 7.501, 12.715], [1.73, 0.49, 18.883], [9.657, 1.104, 18.527], [2.623, 1.993, 16.018], [6.27, 3.177, 13.563], [7.994, 8.833, 16.127], [7.92, 5.205, 16.854], [2.452, 9.314, 13.006], [6.11, 6.908, 12.997], [9.902, 7.408, 18.718], [6.364, 9.446, 15.416], [0.106, 7.368, 15.818], [2.089, 2.911, 14.552], [3.496, 6.433, 16.393], [-0.026, 9.45, 17.092]]}, "run_times": ["melt and quench of 2 cells with the learned potential PET-MAD, 64 runs (164 atoms): 2,436 to 5,922 s each on 4 vCPUs (AMD EPYC, Intel Xeon).", "r²SCAN relaxation, 127 runs (164 atoms): 134 to 1,048 s each on 16 vCPUs (AMD EPYC, Intel Xeon).", "HSE06 single point, 4 runs (164 atoms): 400 to 877 s each on 16 vCPUs (AMD EPYC, Intel Xeon)."]}